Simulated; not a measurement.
{"property": "core-level binding energies and their shifts (XPS)", "surface": "bare Rh(111)", "species": "MoO2Cl2 (dichlorodioxomolybdenum), adsorbed whole. Its Mo is bonded to 2 Rh of the surface; 1 of its Cl is bonded to 2 Rh of the surface; 1 of its O is bonded to 2 Rh of the surface.", "structure_from": "r²SCAN+rVV10 in our DFT code relaxed it, after a search with a learned potential. It's the lowest structure found in which the adsorbate stays whole, but the search also met a lower product of a reaction. In that functional it lies at -2.30 eV from the clean slab and the free adsorbate.", "series": ["Core levels after adsorption of compounds of Mo on bare Rh(111), changing the ligands", "Core levels after adsorption of MoO2Cl2 on the close-packed faces of bare metals, changing the metal"], "slab": "The slab was cut from the bulk crystal, with 4 atomic layers. The lowest 2 are held at the bulk's places. Here its cell has 64 Rh, Mo, 2 O and 2 Cl in all, on 0.99 nm², which makes 1.01 of the added species per nm².", "definition": "A binding energy is the energy that takes one electron out of that atom's core shell, with the other electrons relaxed and the nuclei held, as in the main line of an X-ray photoelectron spectrum (XPS). It counts from the Fermi level. For a shift from a gas, the clean face's work function is added. A shift is this line less the other, so that a positive one is a higher binding energy. Its initial-state part is the change in the depth of the shell's Kohn–Sham level without a hole, and its final-state part is the rest, which is negative where the hole is better screened. Satellites, multiplets and vibrations are left out.", "method": "Plane-wave PAW DFT in VASP 6.6.1, in r²SCAN, RPBE and PBEsol, all on that one structure, with a cutoff of 450 eV, real-space projectors, Gaussian smearing of 0.15 eV, a Γ-centred 3×3 mesh, and the Coulomb kernel cut off across the vacuum. The PAW files are Rh, Mo_sv, O and Cl_GW. Each energy is the difference of two self-consistent total energies, with and without the hole (ΔSCF). The hole is spherical and has no spin, and the rest of the core is frozen. The runs have no spin. The electron goes to the Fermi level. Our own classical correction, for a charge and its mirror image with the calculated dipole, takes out the repulsion of the hole's periodic images. Charges are Bader's, from critic2, and count the hole's own. They're only a rough guide to a shift, since a hole makes its atom's basin swell, and the border between two atoms of one element moves easily. So a species' gain of Bader electrons overstates what the hole draws from the slab, most of all where its atom is bonded to the surface. A bond here is a distance within about 0.4 Å of the sum of two covalent radii.", "scale": "The calculation gives only differences, so each functional is made to match one measured line of each element, which no shift depends on: Mo 3d5/2 at 227.9 eV from the Fermi level in molybdenum (as given by the X-Ray Data Booklet); Cl 2p3/2 at 207.39 eV in HCl gas (as given by Beach, 1985); O 1s at 539.9 eV in H2O gas (as given by Ozaki et al., 2016); Rh 3d5/2 at 307.2 eV from the Fermi level in rhodium (as given by the X-Ray Data Booklet).", "known_errors": "Our lab check was on faces of metals, clean and with atoms or small molecules. r²SCAN missed 19 measured shifts of the substrate's own top atoms by 0.07 eV on average, or 20% of their mean size (RPBE by 0.06 eV and PBEsol by 0.06 eV), and by 0.1 at most, and had the right sign in 15 of the 15 of 0.2 eV or more. It missed 34 binding energies by 0.20 eV on average, or 0.05% (RPBE by 0.26 eV and PBEsol by 0.27 eV), and by 0.7 at most. In a change of those from one species or surface to another it missed by 0.29 eV, or 23% of the changes' mean size. That met our own marks. It had no case like this one, with such a species on this sort of substrate, so these values' errors may be larger. A transition metal's own line in a compound is less sure: r²SCAN missed 6 measured shifts of Ti, Cr, Fe and Co between gases by 0.45 eV on average, or 18% (HSE06 by 0.30 eV). The scale of Mo is set in a metallic crystal, and carries over to other materials less well. On such scales r²SCAN's binding energies of gases were off from measurements by -0.1 to +0.1 eV for Sn, -1.2 to -0.3 eV for Ti, -1.1 to -0.3 eV for Cr, +0.3 to +0.4 eV for Fe and +0.2 to +0.9 eV for Co (at most 0.3%), and no other element was tested. A distance between such a line and another element's has that error too, and shifts between like compounds should be surer. On the molecules by which we chose the PAW files, r²SCAN's shifts differed on average from those of all-electron PySCF, whose whole core relaxes, by 0.17 eV for Mo (3%; 4 molecules; 0.04 eV in the final-state part alone), 0.09 eV for Cl (3%; 7 molecules; 0.03 eV in the final-state part alone) and 0.03 eV for O (2%; 8 molecules; 0.05 eV in the final-state part alone). No all-electron calculation has tested the frozen core of Rh. In tests on Al, Cu or Ru, a line moved by 0.02 eV on average and 0.07 at most with the holes twice as far apart, at the same coverage (6 holes, in PBEsol); by 0.01 eV on average and 0.02 at most with a finer k-mesh (6 holes, in PBEsol); by 0.04 eV on average and 0.14 at most with a cutoff of 600 eV and exact projectors (6 holes, in r²SCAN). At the top of a tall species the holes' distance moved one by 0.11 eV. No thicker slab of a metal was tested. No shift of a surface species from a free molecule was checked against measurements, and such a one also has the error of the face's vacuum level. The lines are for this coverage, and include the field of the species in the other cells. In three PBEsol tests outside metals, a quarter of the coverage moved a line by 0.14 to 0.37 eV, or 14 to 27% of the species' change to the vacuum level. A line also depends on its structure: bonds 0.02 Å shorter moved one molecule's Hf 4f by 0.22 eV.", "doubts_on_the_structure": ["It counts as whole, but has 1 Mo–Cl bond stretched by over 18%, and so has gone part of the way to a reaction."], "substrate": {"about": "Its own lines are of a hole in a supercell of 64 atoms of the bulk crystal, at the slab's calculated lattice. The scales' crystals have lattices of their own, so even a pure metal's line can differ a little from the one that sets its scale.", "binding_energy_eV": {"Rh 3d5/2": {"r²SCAN": 307.22, "RPBE": 307.22, "PBEsol": 307.22}}, "clean_face's_work_function_eV": {"r²SCAN": 5.14, "RPBE": 4.97, "PBEsol": 5.29}, "work_function_with_the_species_in_r²SCAN_eV": 5.74}, "lines": [{"line": "Mo 3d5/2", "atom": "Mo1", "which_is": "Mo in MoO2Cl2, bonded to 2 O and 2 Cl, and to 2 Rh of the surface", "atoms_like_it_with_itself": 1, "bond_lengths_ang": {"O": [1.68, 1.87], "Cl": [2.31, 2.66], "surface Rh": [2.42, 3.31]}, "height_over_the_clean_face's_outermost_heavy_atom_ang": 2.3, "binding_energy_eV": {"r²SCAN": 229.6, "RPBE": 229.43, "PBEsol": 229.4}, "shifts": [{"from": "free MoO2Cl2's Mo bonded to 2 O and 2 Cl", "eV": {"r²SCAN": -4.88, "RPBE": -4.75, "PBEsol": -4.46}, "initial-state_part_in_r²SCAN_eV": -1.09, "final-state_part_in_r²SCAN_eV": -3.79}], "in_r²SCAN": {"bader_charge_without_and_with_the_hole_e": [2.08, 1.65], "species'_gain_of_bader_electrons_with_the_hole": 1.12, "correction_for_the_hole's_images_already_included_eV": 0.0}}, {"line": "Cl 2p3/2", "atom": "Cl2", "which_is": "Cl in MoO2Cl2, bonded to Mo, and to 2 Rh of the surface", "atoms_like_it_with_itself": 1, "bond_lengths_ang": {"Mo": [2.66], "surface Rh": [2.38, 2.58]}, "height_over_the_clean_face's_outermost_heavy_atom_ang": 2.1, "binding_energy_eV": {"r²SCAN": 198.46, "RPBE": 198.53, "PBEsol": 198.58}, "shifts": [{"from": "free MoO2Cl2's Cl bonded to Mo", "eV": {"r²SCAN": -2.95, "RPBE": -2.93, "PBEsol": -2.7}, "initial-state_part_in_r²SCAN_eV": 0.15, "final-state_part_in_r²SCAN_eV": -3.1}], "in_r²SCAN": {"bader_charge_without_and_with_the_hole_e": [-0.46, -0.03], "species'_gain_of_bader_electrons_with_the_hole": 0.66, "correction_for_the_hole's_images_already_included_eV": -0.01}}, {"line": "O 1s", "atom": "O3", "which_is": "O in MoO2Cl2, bonded to Mo, and to 2 Rh of the surface", "atoms_like_it_with_itself": 1, "bond_lengths_ang": {"Mo": [1.87], "surface Rh": [2.1, 2.15]}, "height_over_the_clean_face's_outermost_heavy_atom_ang": 1.7, "binding_energy_eV": {"r²SCAN": 530.07, "RPBE": 530.15, "PBEsol": 530.36}, "shifts": [{"from": "free MoO2Cl2's O bonded to Mo", "eV": {"r²SCAN": -3.18, "RPBE": -3.13, "PBEsol": -2.82}, "initial-state_part_in_r²SCAN_eV": -0.03, "final-state_part_in_r²SCAN_eV": -3.15}], "in_r²SCAN": {"bader_charge_without_and_with_the_hole_e": [-0.92, -0.68], "species'_gain_of_bader_electrons_with_the_hole": 0.81, "correction_for_the_hole's_images_already_included_eV": 0.0}}, {"line": "Cl 2p3/2", "atom": "Cl4", "which_is": "Cl in MoO2Cl2, bonded to Mo", "atoms_like_it_with_itself": 1, "bond_lengths_ang": {"Mo": [2.31]}, "height_over_the_clean_face's_outermost_heavy_atom_ang": 3.6, "binding_energy_eV": {"r²SCAN": 197.69, "RPBE": 197.76, "PBEsol": 197.75}, "shifts": [{"from": "free MoO2Cl2's Cl bonded to Mo", "eV": {"r²SCAN": -3.72, "RPBE": -3.7, "PBEsol": -3.53}, "initial-state_part_in_r²SCAN_eV": -1.29, "final-state_part_in_r²SCAN_eV": -2.43}], "in_r²SCAN": {"bader_charge_without_and_with_the_hole_e": [-0.51, 0.04], "species'_gain_of_bader_electrons_with_the_hole": 0.72, "correction_for_the_hole's_images_already_included_eV": -0.07}}, {"line": "O 1s", "atom": "O5", "which_is": "O in MoO2Cl2, bonded to Mo", "atoms_like_it_with_itself": 1, "bond_lengths_ang": {"Mo": [1.68]}, "height_over_the_clean_face's_outermost_heavy_atom_ang": 3.2, "binding_energy_eV": {"r²SCAN": 529.76, "RPBE": 529.79, "PBEsol": 529.9}, "shifts": [{"from": "free MoO2Cl2's O bonded to Mo", "eV": {"r²SCAN": -3.5, "RPBE": -3.49, "PBEsol": -3.28}, "initial-state_part_in_r²SCAN_eV": -0.57, "final-state_part_in_r²SCAN_eV": -2.93}], "in_r²SCAN": {"bader_charge_without_and_with_the_hole_e": [-0.77, -0.57], "species'_gain_of_bader_electrons_with_the_hole": 0.86, "correction_for_the_hole's_images_already_included_eV": -0.01}}, {"line": "Rh 3d5/2", "atom": "Rh6", "which_is": "surface Rh bonded to 9 Rh, and to Cl and Mo of the species", "atoms_like_it_with_itself": 1, "bond_lengths_ang": {"Rh": "2.63 to 2.72", "species Cl": [2.58], "species Mo": [3.31]}, "height_over_the_clean_face's_outermost_heavy_atom_ang": 0.1, "binding_energy_eV": {"r²SCAN": 306.79, "RPBE": 306.79, "PBEsol": 306.8}, "shifts": [{"from": "the substrate's own line", "eV": {"r²SCAN": -0.43, "RPBE": -0.43, "PBEsol": -0.41}, "initial-state_part_in_r²SCAN_eV": -0.48, "final-state_part_in_r²SCAN_eV": 0.05}], "in_r²SCAN": {"bader_charge_without_and_with_the_hole_e": [0.04, -0.07], "correction_for_the_hole's_images_already_included_eV": 0.0}}, {"line": "Rh 3d5/2", "atom": "Rh7", "which_is": "surface Rh bonded to 9 Rh, and to O of the species", "atoms_like_it_with_itself": 2, "bond_lengths_ang": {"Rh": "2.63 to 2.76", "species O": [2.15]}, "height_over_the_clean_face's_outermost_heavy_atom_ang": 0.0, "binding_energy_eV": {"r²SCAN": 306.99, "RPBE": 306.98, "PBEsol": 306.98}, "shifts": [{"from": "the substrate's own line", "eV": {"r²SCAN": -0.23, "RPBE": -0.24, "PBEsol": -0.24}, "initial-state_part_in_r²SCAN_eV": -0.3, "final-state_part_in_r²SCAN_eV": 0.07}], "in_r²SCAN": {"bader_charge_without_and_with_the_hole_e": [0.08, -0.04], "correction_for_the_hole's_images_already_included_eV": 0.0}}, {"line": "Rh 3d5/2", "atom": "Rh8", "which_is": "surface Rh bonded to 9 Rh, and to Cl of the species", "atoms_like_it_with_itself": 1, "bond_lengths_ang": {"Rh": "2.64 to 2.73", "species Cl": [2.38]}, "height_over_the_clean_face's_outermost_heavy_atom_ang": 0.1, "binding_energy_eV": {"r²SCAN": 307.01, "RPBE": 307.0, "PBEsol": 307.0}, "shifts": [{"from": "the substrate's own line", "eV": {"r²SCAN": -0.21, "RPBE": -0.22, "PBEsol": -0.22}, "initial-state_part_in_r²SCAN_eV": -0.31, "final-state_part_in_r²SCAN_eV": 0.1}], "in_r²SCAN": {"bader_charge_without_and_with_the_hole_e": [0.07, -0.05], "correction_for_the_hole's_images_already_included_eV": 0.0}}, {"line": "Rh 3d5/2", "atom": "Rh9", "which_is": "surface Rh bonded to 9 Rh, and to Mo of the species", "atoms_like_it_with_itself": 1, "bond_lengths_ang": {"Rh": "2.64 to 2.76", "species Mo": [2.42]}, "height_over_the_clean_face's_outermost_heavy_atom_ang": 0.0, "binding_energy_eV": {"r²SCAN": 307.11, "RPBE": 307.08, "PBEsol": 307.06}, "shifts": [{"from": "the substrate's own line", "eV": {"r²SCAN": -0.11, "RPBE": -0.14, "PBEsol": -0.16}, "initial-state_part_in_r²SCAN_eV": -0.4, "final-state_part_in_r²SCAN_eV": 0.29}], "in_r²SCAN": {"bader_charge_without_and_with_the_hole_e": [-0.21, -0.3], "correction_for_the_hole's_images_already_included_eV": 0.0}}], "agreement_of_the_functionals": {"shifts_whose_sign_they_agree_on": 9, "shifts_whose_sign_they_disagree_on": 0, "their_mean_span": "0.17 eV, or 8% of the shifts' mean size"}, "clean_face's_top_atoms'_binding_energies_in_r²SCAN_eV": ["Rh bonded to 9 Rh, 0.0 Å deep: 306.79", "Rh bonded to 12 Rh, 2.2 Å deep: 307.41"], "structure": {"about": "In Å, with z along the outward normal. The atoms with lines are numbered, and the rest of the species and the slab's nearest atoms follow.", "cell_ang": [[10.714, 0.0, 0.0], [-5.357, 9.279, 0.0], [0.0, 0.0, 21.0]], "atoms": ["Mo1 0.00 0.00 0.00", "Cl2 1.05 -2.44 -0.15", "O3 -1.32 1.18 -0.59", "Cl4 -1.45 -1.22 1.32", "O5 1.13 0.84 0.91", "Rh6 -0.49 -2.41 -2.22", "Rh7 -1.85 -0.06 -2.25", "Rh8 2.22 -2.39 -2.22", "Rh9 0.91 -0.10 -2.25", "Rh -0.47 2.23 -2.21", "Rh -1.79 -1.62 -4.37", "Rh 3.56 -0.07 -2.28", "Rh 3.53 -1.64 -4.41", "Rh -3.15 0.68 -4.45", "Rh -4.51 -0.08 -2.29", "Rh 4.90 -2.41 -2.29", "Rh 2.21 0.69 -4.45", "Rh -1.82 -4.73 -2.29", "Rh -3.17 -2.41 -2.27", "Rh 3.55 -4.72 -2.29", "Rh 0.87 -1.64 -4.45", "Rh 2.22 2.24 -2.28", "Rh -3.21 2.26 -2.30", "Rh -0.48 -3.94 -4.44", "Rh 2.20 -3.95 -4.43", "Rh -0.46 0.68 -4.44", "Rh 0.85 -4.76 -2.30"]}, "run_times": ["the ground state of a slab in VASP, in PBEsol and then RPBE and then r²SCAN (69 atoms): 1,614 s on 16 vCPUs (AMD EPYC).", "a core hole of a slab in VASP, in PBEsol and then RPBE and then r²SCAN, 9 runs (69 atoms): 1,863 to 3,832 s each on 16 vCPUs (AMD EPYC, Intel Xeon)."]}